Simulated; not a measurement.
{"formula": "HfGeO4", "space_group": "I4_1/a", "property": "quasiparticle band gap", "method": {"name": "G₀W₀ from r²SCAN, without phonons or spin–orbit coupling, but for the values that name the coupling", "program": "our DFT code", "known_error": "In our tests on 47 oxides of early transition metals, G₀W₀ from r²SCAN was nearly always too wide: by 0.3 eV on average against ten band gaps, and by 1.2 against 37 edges of absorption. With Ti, V or Cr that is probably partly because our basis is incomplete."}, "notes": ["For the gap with spin–orbit coupling, each band edge is moved as the coupling moves it in r²SCAN.", "Excitons absorb light below this gap: by some tens of meV in a covalent semiconductor, by up to several tenths of an eV in an oxide, and by 1 to 4 eV where molecular ions or separate groups, such as NO₂⁻ or VO₄³⁻, hold them.", "Our DFT code gives the quasiparticle levels, and our own scripts extrapolate them in plane waves and k-points and interpolate them onto a denser mesh of k-points.", "Coordinates of k are in the reciprocal axes of the conventional cell."], "values": {"band_gap_eV": 6.86, "gap_type": "indirect", "valence_top_at": "Γ", "conduction_bottom_at": "near k = (0.58, 0.15, 0.01)", "least_direct_gap_eV": 6.97, "least_direct_gap_at": "Γ", "numerical_error_eV": 0.08, "quasiparticle_weight_at_valence_top": 0.79, "quasiparticle_weight_at_conduction_bottom": 0.83, "gap_between_the_same_states_in_r²SCAN_eV": 5.0, "gap_between_the_same_states_with_bare_exchange_eV": 15.6, "band_gap_with_spin_orbit_eV": 6.84, "least_direct_gap_with_spin_orbit_eV": 6.96}, "structure": {"origin_choice": 2, "cell": {"a": 4.854, "c": 10.52}, "sites": [["Hf", "4a", 0, 0.25, 0.125], ["Ge", "4b", 0, 0.25, 0.625], ["O", "16f", 0.1725, 0.0182, 0.2933]], "relaxed_in": "r²SCAN", "starting_structure": "a measured one from the Crystallography Open Database"}, "ground_state": {"method": "r²SCAN", "program": "our DFT code", "energy_above_hull_meV_per_atom": 0, "band_gap_eV": 5.0, "band_gap_with_spin_orbit_eV": 4.99, "magnetic_order": "none"}, "notes_on_the_results": {"notes": ["On 64 k-points, with the screening and the empty bands cut off at 100 eV, G₀W₀'s gap is an unconverged 6.53 eV. Extrapolating the mesh, from 16 and 64 points, changes that by 0.00 eV. Extrapolating the basis, by runs with harder PAW files and cutoffs of up to 260 eV on a coarser mesh, and by a remainder that is fitted to higher cutoffs in small cells, changes it by +0.34 eV. An edge lies between the mesh's points, where the correction is interpolated. The numerical error is about ±0.08 eV, mostly from the basis.", "Spin–orbit coupling changes r²SCAN's gap by under 0.02 eV.", "The remaining notes are on the crystal's structure and ground state.", "An estimate puts this formula's other structure higher. It rests on a stored DFT result in VASP's r²SCAN+D4, shifted by a fit to the scale of our DFT code's r²SCAN. Only the shift depends on a structure that a learned potential relaxed."]}, "run_times": {"this_property": ["Our DFT code, G₀W₀@r²SCAN quasiparticle energies with their ground state, 4 runs (12 atoms): from 22 s (2×2×2 k-mesh, 345 bands, 100 eV screening cutoff) to 1.9 min (2×2×2 k-mesh, 661 bands, 165 eV screening cutoff) on 4 vCPUs (AMD EPYC), summing to 3.8 min.", "Our DFT code, G₀W₀@r²SCAN quasiparticle energies with their ground state, 2 runs (12 atoms): 4.3 min (2×2×2 k-mesh, 1,244 bands, 260 eV screening cutoff) and 5.0 min (4×4×4 k-mesh, 345 bands, 100 eV screening cutoff) on 16 vCPUs.", "Our DFT code, r²SCAN single point with band energies, 2 runs (12 atoms, 75 k-points): 3 s (bands at 3 k-points) and 4 s (bands at 7 k-points) on 4 vCPUs (AMD EPYC).", "Our DFT code, r²SCAN+SOC single point with band energies (12 atoms, 75 k-points, with a search for the band edges): 1.8 min on 16 vCPUs (AMD EPYC).", "Together these used 3.2 vCPU-hours."]}}